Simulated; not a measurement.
{"formula": "SrGe2S5", "space_group": "Fd-3m", "property": "electric field gradients and quadrupole couplings", "method": {"name": "r²SCAN+rVV10", "program": "dft", "known_error": "In our tests on 74 crystals, 83 quadrupole couplings of various elements lay typically 10% from the measured ones, and within 25% four times in five, though small ones can be far off."}, "notes": ["The gradients are for atoms at rest. Vzz is the tensor's principal value of largest size. A coupling is the size of eQVzz/h, for the isotope's tabulated quadrupole moment Q (Stone, IAEA, INDC(NDS)-0833, 2021). A site's number counts its element's sites in the structure's order.", "The remaining notes are on the crystal's structure and ground state.", "The gap in r²SCAN+rVV10 is typically 20 to 30% too narrow, by our tests."], "values": {"sites": {"Sr": {"Vzz_1e21_V_per_m2": -7.64, "asymmetry": 0.0, "isotope": "87Sr", "quadrupole_coupling_size_MHz": 56.4, "highest_NQR_line_MHz": 9.39}, "Ge": {"Vzz_1e21_V_per_m2": -5.29, "asymmetry": 0.0, "isotope": "73Ge", "quadrupole_coupling_size_MHz": 25.1, "highest_NQR_line_MHz": 4.18}, "S1": {"Vzz_1e21_V_per_m2": 15.1, "asymmetry": 0.0, "Vzz_axis": "along ⟨111⟩ (towards a neighbouring Ge)", "isotope": "33S", "quadrupole_coupling_size_MHz": 25.3, "highest_NQR_line_MHz": 12.6}, "S2": {"Vzz_1e21_V_per_m2": -18.6, "asymmetry": 0.31, "Vzz_axis": "along ⟨110⟩", "isotope": "33S", "quadrupole_coupling_size_MHz": 31.3, "highest_NQR_line_MHz": 15.9}}}, "structure": {"origin_choice": 2, "cell": {"a": 14.666}, "sites": [["Sr", "16c", 0, 0, 0], ["Ge", "32e", 0.2903, 0.2903, 0.2903], ["S", "32e", 0.2059, 0.2059, 0.2059], ["S", "48f", 0.4472, 0.125, 0.125]], "relaxed_in": "r²SCAN+rVV10", "starting_structure": "a guess, made by putting other elements into another crystal's structure, and relaxing or resizing it with learned potentials"}, "ground_state": {"method": "r²SCAN+rVV10", "program": "dft", "energy_above_hull_meV_per_atom": 3, "magnetic_order": "none"}, "notes_on_the_results": {"notes": ["By Löwdin's projections, S1's p orbital along the axis of Vzz holds 1.26 electrons, and the two across it 1.72 each on average; S2's p orbital along the axis of Vzz holds 1.83 electrons, and the two across it 1.36 each on average. These counts move charge from anions to cations, so they compare only between sites with like neighbours, and to about 0.03 electron. In our tests such counts followed large changes of a gradient, but not always those of about 10%."]}, "run_times": {"this_property": ["r²SCAN+rVV10 single point with electric field gradients (32 atoms, 4×4×4 k-mesh): 14 s on 16 vCPUs (AMD EPYC).", "r²SCAN+rVV10 single point (32 atoms, 4×4×4 k-mesh): 20 s on 16 vCPUs (AMD EPYC).", "Together these used 9.1 vCPU-minutes."]}}